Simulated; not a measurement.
{"formula": "C10H16Cl4CuN2", "space_group": "P1", "property": "magnetic ground state among collinear orders", "method": {"name": "r²SCAN+rVV10", "program": "dft", "known_error": "On insulators without a U in our tests, it told rightly whether a magnet has a net moment or is an antiferromagnet in 124 of 135, missed measured ordered moments by 0.4 μB on average, and gave an order to 9 of 22 that really have none. Its competing phases and elements may have used any of our builds. Put on one zero, their energies agreed within 0.13 meV per atom in nine of ten, but about one magnetic run in fifty ended in another state."}, "notes": ["The moments are spins alone, and a site's is that within a sphere whose radius is about 0.4 of its atom's shortest bond.", "A label such as Cu1 counts that element's sites, in the structure's order.", "r²SCAN binds monovalent Cu in halides too weakly against divalent Cu and the metal, by 0.3 to 0.5 eV for each Cu atom in our tests against measurement. So it makes the real CuCl, CuBr and CuI unstable, and halides with less Cu too stable.", "Without a U, the gap in r²SCAN+rVV10 of a compound with moments on an open d shell can be several times too narrow."], "caution": "Some of these results are doubtful; see the notes after them.", "values": {"magnetic_order": "ferromagnetic", "kind_of_order_is_decided_in_this_method": false, "net_moment_μB_per_formula_unit": 1.0, "magnetisation_T": 0.033, "site_moments_μB": {"Cu1": 0.57, "Cu2": 0.57, "Cl1": 0.06, "Cl2": 0.07, "Cl3": 0.08, "Cl4": 0.07, "Cl5": 0.08, "Cl6": 0.08, "Cl7": 0.08, "Cl8": 0.09}}, "structure": {"cell": {"a": 7.734, "b": 7.812, "c": 11.859, "alpha": 87.02, "beta": 89.19, "gamma": 88.92}, "sites": [["N", "1a", 0, 0, 0], ["N", "1a", 0.1303, 0.4058, 0.315], ["N", "1a", 0.4078, 0.9414, 0.4788], ["N", "1a", 0.6194, 0.6087, 0.821], ["H", "1a", 0.0069, 0.4575, 0.3159], ["H", "1a", 0.0527, 0.8299, 0.8125], ["H", "1a", 0.068, 0.0193, 0.9245], ["H", "1a", 0.0416, 0.8592, 0.1529], ["H", "1a", 0.1037, 0.2334, 0.0478], ["H", "1a", 0.0899, 0.2938, 0.4747], ["H", "1a", 0.1126, 0.7546, 0.029], ["H", "1a", 0.1736, 0.9315, 0.3899], ["H", "1a", 0.1567, 0.8875, 0.5386], ["H", "1a", 0.1733, 0.5163, 0.156], ["H", "1a", 0.2511, 0.7314, 0.4508], ["H", "1a", 0.2329, 0.9274, 0.078], ["H", "1a", 0.3023, 0.1346, 0.5736], ["H", "1a", 0.4136, 0.8357, 0.6433], ["H", "1a", 0.4813, 0.4048, 0.1502], ["H", "1a", 0.4759, 0.9297, 0.4037], ["H", "1a", 0.5013, 0.5487, 0.8257], ["H", "1a", 0.5889, 0.2232, 0.3138], ["H", "1a", 0.5533, 0.7304, 0.5471], ["H", "1a", 0.5459, 0.7411, 0.9603], ["H", "1a", 0.5648, 0.2459, 0.6245], ["H", "1a", 0.5981, 0.1241, 0.9816], ["H", "1a", 0.6686, -0.0256, 0.6914], ["H", "1a", 0.6691, 0.2138, 0.4942], ["H", "1a", 0.6977, 0.4769, 0.6816], ["H", "1a", 0.7034, 0.1225, 0.8494], ["H", "1a", 0.7683, 0.9459, 0.5587], ["H", "1a", 0.7766, 0.3626, 0.0154], ["H", "1a", 0.7668, 0.9029, 0.0617], ["H", "1a", 0.9086, 0.3179, 0.8973], ["H", "1a", 0.9895, 0.6127, 0.6756], ["H", "1a", 0.9307, 0.1498, 0.1357], ["Cu", "1a", 0.2245, 0.2897, 0.7749], ["Cu", "1a", 0.7454, 0.7534, 0.2968], ["C", "1a", 0.1043, 0.8758, 0.0704], ["C", "1a", 0.1824, 0.3103, 0.4056], ["C", "1a", 0.2316, 0.4395, 0.2242], ["C", "1a", 0.2348, 0.8678, 0.463], ["C", "1a", 0.3482, 0.2406, 0.4075], ["C", "1a", 0.3985, 0.3752, 0.2224], ["C", "1a", 0.4021, 0.1284, 0.5077], ["C", "1a", 0.4576, 0.2751, 0.3147], ["C", "1a", 0.5064, 0.8542, 0.574], ["C", "1a", 0.5804, 0.1571, 0.5572], ["C", "1a", 0.647, -0.0213, 0.6008], ["C", "1a", 0.6487, 0.722, 0.8991], ["C", "1a", 0.7356, 0.5691, 0.741], ["C", "1a", 0.7245, 0.1175, 0.9402], ["C", "1a", 0.8034, 0.8088, 0.8978], ["C", "1a", 0.8177, 0.9481, 0.9791], ["C", "1a", 0.8448, 0.2611, -0.0274], ["C", "1a", 0.8941, 0.6467, 0.7386], ["C", "1a", 0.9282, 0.7678, 0.8169], ["C", "1a", 0.9781, 0.1728, 0.0492], ["Cl", "1a", 0.2931, 0.439, 0.9271], ["Cl", "1a", 0.321, 0.0263, 0.8361], ["Cl", "1a", 0.3048, 0.4928, 0.6474], ["Cl", "1a", 0.4934, 0.8485, 0.2211], ["Cl", "1a", 0.8089, 0.556, 0.1715], ["Cl", "1a", 0.8392, 0.6005, 0.4492], ["Cl", "1a", 0.8468, 0.0118, 0.333], ["Cl", "1a", 0.9951, 0.1945, 0.6861]], "relaxed_in": "r²SCAN+rVV10", "starting_structure": "a measured one from the Crystallography Open Database"}, "ground_state": {"method": "r²SCAN+rVV10", "program": "dft", "energy_above_hull_meV_per_atom": 141}, "notes_on_the_results": {"notes": ["The crystal's relaxation moved far from the starting structure.", "Its volume ends 7% smaller than in the measured structure from which it began. The calculation leaves out thermal and zero-point expansion.", "The magnetic order is undecided, since the lowest states are too close to rank with confidence. One of them has opposed spins and no net moment, and the values are for another. The spins lie 7.5 Å or more apart and hardly couple, so they would be paramagnetic at all but the lowest temperatures.", "This is the lowest state found from 17 collinear starts. With the full k-points, and relaxed only where that promised a gain, the best other state, in which the share of Cu1–Cu2 pairs that are opposed is all at 7.55 Å, all at 7.70 Å and none at 8.14 Å, lies within 0.1 meV per Cu of it."]}}